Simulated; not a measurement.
{"formula": "RhPd2PtGa2", "space_group": "Pmc2_1", "property": "optical response and colour of a metal", "method": {"name": "r²SCAN", "program": "dft", "known_error": "In our tests on 21 metals, its reflectance near 633 nm missed the measured one by 4 percentage points in the median, but by 19 to 28 in copper, TiN and AuAl₂, and in an earlier test by 38 in VN."}, "notes": ["The spectrum is that of independent particles, without local fields or spin–orbit coupling. The free electrons' damping isn't calculated, but taken as 0.1 eV. The transitions between bands are smeared by 0.1 eV, and their lifetimes, which would smooth peaks and dips, are left out.", "A reflectance is a flat surface's at normal incidence, and the colour is that of its mirror reflection in daylight. They and ε are means over polarisations. The film is free-standing and has that mean ε, and the sunlight is AM1.5G. The sphere is far smaller than the wavelength, and a value for a range is a mean over photon energy.", "The lowest plasmon is taken as the first energy at which ε₁ rises through zero with an ε₂ under 2, or under 5 if that zero is sharp."], "values": {"unscreened_plasma_energy_of_free_electrons_eV": 3.48, "least_unscreened_plasma_energy_over_polarisations_eV": 2.73, "polarisation_of_plasmon_and_onset": "along b", "lowest_plasmon_eV": null, "interband_onset_eV": null, "reflectance_percent": {"450 nm": 53, "550 nm": 58, "633 nm": 64, "650 nm": 64}, "permittivity_at_633_nm": {"ε1": -8.5, "ε2": 24}, "interband_ε2": {"0.5 eV": 78, "0.75 eV": 57, "1 eV": 47, "1.25 eV": 36, "1.5 eV": 31, "2 eV": 22, "3 eV": 11, "5 eV": 6.9}, "plasmonic_quality_−ε1/ε2_at_633_nm": 0.36, "colour_CIELAB": {"L*": 82, "a*": 2, "b*": 6, "C*": 6}, "sunlight_absorbed_by_an_opaque_piece_percent": 38, "daylight_through_a_10_nm_film_percent": 24, "width_of_hyperbolic_range_eV": 0.0, "absorption_of_a_small_sphere_in_water_um2_per_um3": {"400 to 700 nm": 17, "700 to 1350 nm": 4.1}, "mean_interband_ε2_from_800_to_2500_nm": 48}, "structure": {"cell": {"a": 4.074, "b": 7.74, "c": 5.497}, "sites": [["Rh", "2a", 0, 0.0361, 0], ["Pd", "2a", 0, 0.3204, 0.3679], ["Pd", "2b", 0.5, 0.4607, 0.0701], ["Pt", "2b", 0.5, 0.1826, 0.6986], ["Ga", "2a", 0, 0.347, 0.8392], ["Ga", "2b", 0.5, 0.1418, 0.235]], "relaxed_in": "r²SCAN", "starting_structure": "a calculated one from the Alexandria database"}, "ground_state": {"method": "r²SCAN", "program": "dft", "energy_above_hull_meV_per_atom": 3, "magnetic_order": "none"}, "notes_on_the_results": {"notes": ["The free electrons' plasma energy is 3.48 eV (3.0 along a, 4.5 along b and 2.7 along c). The plasmon is given for light polarised along b, where the crystal conducts best. That polarisation's ε₁ first rises through zero at 4.09 eV, but with an ε₂ of 6.9 that is too damped to count as a plasmon. That polarisation has no plasmon up to 24 eV.", "For light polarised along b, the ε₂ of the transitions between bands is already over 1 at 0.3 eV, the lowest energy that is looked at, so no onset is given.", "At 633 nm, depending on the polarisation, it reflects 61% along a, 66% along b and 65% along c, a contrast of 5 points.", "The absorption of a small sphere of it in water has no strong, clear peak between 0.5 and 5 eV, but rises to 58 μm² per μm³ by 5 eV. The sphere's plasmon needs ε₁ near −3.5 and a small ε₂.", "From 0.32 eV to 1.72 eV, ε₁ is negative for one polarisation and positive for another, and that is the widest of several such stretches. But to count as hyperbolic it has to be larger in size than ε₂ in both, and no such range is 0.05 eV wide. Within that stretch it comes nearest at 0.88 eV, where ε is 8.5 + 49i along a, −29 + 53i along b and 10 + 53i along c."]}, "run_times": {"this_property": ["r²SCAN single point with independent-particle optics (12 atoms, 336 k-points, 168-point k-mesh for the optics, 193 bands, k·p interpolation between the k-points): 2.7 min on 4 vCPUs (AMD EPYC)."]}}